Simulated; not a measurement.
{"formula": "CsKAuH3", "space_group": "P6_3/mmc", "property": "Bader charges", "method": {"name": "r²SCAN, with Bader's analysis of the density", "program": "our DFT code", "known_error": "In our tests on over 100 crystals, our DFT code's and VASP's mean charges of an element differed by 0.01 e in the median, and by about 0.3 e at most, in perchlorates, where our DFT code's match a calculation with all the electrons."}, "notes": ["A Bader charge is not an oxidation state: in a salt it's usually smaller, and in an alloy it also counts how the atoms share the space.", "Our own script averages the atoms' charges, and gives any maximum of the density on a bond between two like atoms of a non-metal or metalloid to those atoms.", "The values leave out spin–orbit coupling.", "The remaining notes are on the crystal's structure and ground state.", "The gap in r²SCAN is typically 20 to 30% too narrow, by our tests."], "values": {"mean_charges_e": {"Cs": 0.77, "K": 0.8, "Au": -0.32, "H": -0.42}, "mean_basin_volumes_Å3": {"Cs": 39.4, "K": 23.4, "Au": 35.2, "H": 12.5}}, "structure": {"cell": {"a": 6.621, "c": 7.14}, "sites": [["Cs", "2c", "1/3", "2/3", 0.25], ["K", "2a", 0, 0, 0], ["Au", "2d", "1/3", "2/3", 0.75], ["H", "6h", 0.8174, 0.6348, 0.25]], "relaxed_in": "r²SCAN", "starting_structure": "a calculated one from the Alexandria database"}, "ground_state": {"method": "r²SCAN", "program": "our DFT code", "energy_above_hull_meV_per_atom": 45, "magnetic_order": "none"}, "run_times": {"this_property": ["Our DFT code, r²SCAN single point with Bader charges (12 atoms, 6×6×6 k-mesh): 23 s on 4 vCPUs (Intel Xeon)."]}}